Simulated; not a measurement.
{"formula": "Ca4LaO(BO3)3", "space_group": "Cm", "property": "surface energy and band edges", "of": {"face": "(1 1 1)", "terminations": ["2 O, with Ca at 0.72 Å beneath it as cut", "O, with O at 0.12 Å and OB at 0.32 Å beneath it as cut"]}, "method": {"name": "r²SCAN on a slab", "program": "dft"}, "notes": ["The slab's two sides differ, so its energy and stress are their means, and any pair of numbers is in the order of the terminations.", "The slab is bare and stoichiometric. A learned potential (PET-OMat) chose its cut.", "The remaining notes are on the crystal's structure and ground state.", "The gap in r²SCAN is typically 20 to 30% too narrow, by our tests."], "caution": "Some of these results are doubtful; see the notes after them.", "structure": {"cell": {"a": 8.147, "b": 16.047, "c": 3.628, "beta": 101.4}, "sites": [["Ca", "4b", 0, 0.1144, 0], ["Ca", "4b", 0.1287, 0.3186, 0.3381], ["La", "2a", 0.3532, 0, 0.6652], ["B", "2a", 0.7412, 0, 0.3764], ["B", "4b", 0.3128, 0.1958, 0.7578], ["O", "2a", 0.1734, 0, 0.0818], ["O", "2a", 0.5683, 0, 0.279], ["O", "4b", 0.1601, 0.1687, 0.5588], ["O", "4b", 0.322, 0.2707, 0.9453], ["O", "4b", 0.326, 0.4252, 0.4247], ["O", "4b", 0.4554, 0.1485, 0.7631]], "relaxed_in": "r²SCAN", "starting_structure": "a measured one from the Crystallography Open Database", "slab": {"atoms": 108, "thickness_A": 17.9, "surface_cell": {"a": 9.0, "b": 9.55, "gamma": 65.2}}}, "values": {"mean_surface_energy_J_per_m2": null, "ionisation_energy_eV": null, "electron_affinity_eV": null}, "ground_state": {"method": "r²SCAN", "program": "dft", "energy_above_hull_meV_per_atom": 1, "magnetic_order": "none"}, "notes_on_the_results": {"notes": ["As cut, the slab has an electric field inside, from a polar cut or from charge that passes between its sides, and it wasn't relaxed. Another termination of this face needn't have one. Such a field tilts a slab's levels, and makes its energy depend on its thickness. So its figures are unreliable, and none is given as a value.", "The cut breaks 11.5 Ca–O (2.34 to 2.56 Å), 2.6 La–O (2.32 to 2.55 Å) and 1.3 B–O (1.37 Å) bonds per nm², besides 1.3 Ca–O (2.99 Å) contacts, for the two new faces together."], "on_the_method": {"known_error": "None applies, since it gives no value."}}, "run_times": {"this_property": ["The learned potential PET-OMat, first guess at the structure, which DFT may not use (18 atoms): 9 s on 4 vCPUs (Intel Xeon).", "The learned potential PET-OMat, screening and relaxations of candidate slabs, 5 runs (at most 128 atoms): from 93 s (1 face) to 11 min (13 faces) on 16 vCPUs (AMD EPYC), summing to 26 min.", "r²SCAN single point, 17 runs: from 40 s (18 atoms, 931 k-points) to 6.5 min (108 atoms, 42 k-points, cell with vacuum) on 16 vCPUs (AMD EPYC), summing to 47 min.", "r²SCAN single point, 5 runs (18 atoms): from 16 s (63 k-points) to 28 s (81 k-points) on 4 vCPUs (AMD EPYC), summing to 1.8 min.", "r²SCAN single point with band energies, 2 runs (18 atoms, bands at 1 k-point): 13 s (24 k-points) and 15 s (45 k-points) on 4 vCPUs (AMD EPYC).", "HSE06 single point (18 atoms, 24 k-points): 18 s on 16 vCPUs (AMD EPYC).", "Together these used 20 vCPU-hours.", "These runs were for 7 cuts of its faces together."]}}